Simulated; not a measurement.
{"formula": "La3Pt4Al2", "space_group": "C2/m", "property": "plasma frequency and Fermi velocity", "method": {"name": "r²SCAN", "program": "The DFT code and BoltzTraP2 26.3.1", "known_error": "In our tests on 28 metals, its plasma frequencies missed the measured ones by 13% in the median and were mostly too high, most of all in the magnets Fe and FeSn, at 1.7 and 2.6 times the measured."}, "notes": ["BoltzTraP2 interpolated the bands from 757 irreducible k-points. The sums over the Fermi surface are at 300 K, without spin–orbit coupling. The plasma frequency is Drude's, unscreened. All electrons are taken to have one mean free path λ, which isn't calculated. Correlations that make electrons heavier are left out."], "values": {"plasma_frequency_eV": 3.54, "rms_fermi_velocity_1e5_m_per_s": 4.26, "resistivity_times_mean_free_path_1e-16_ohm_m2": 17.7, "lowest_plasma_frequency_eV": 2.89, "highest_plasma_frequency_eV": 4.24, "resistivity_times_mean_free_path_along_best_axis_1e-16_ohm_m2": 13.7, "resistivity_times_mean_free_path_along_worst_axis_1e-16_ohm_m2": 24.4}, "structure": {"cell": {"a": 10.785, "b": 4.285, "c": 8.863, "beta": 99.79}, "sites": [["La", "2a", 0, 0, 0], ["La", "4i", 0.383, 0, 0.6176], ["Pt", "4i", 0.0914, 0, 0.6402], ["Pt", "4i", 0.2842, 0, 0.9106], ["Al", "4i", 0.3164, 0, 0.2068]], "relaxed_in": "r²SCAN", "starting_structure": "a calculated one from the Alexandria database"}, "ground_state": {"method": "r²SCAN", "program": "dft", "energy_above_hull_meV_per_atom": 70, "magnetic_order": "none"}, "notes_on_the_results": {"notes": ["The plasma frequency is 4.24 eV along b, 3.36 normal to the ab plane and 2.89 along a, with a root mean square of 3.54. On their own k-mesh, these sums have 0.59 states per eV and atom at the Fermi level.", "The resistivity times λ is 13.7 × 10⁻¹⁶ Ω m² along b, 18.1 normal to the ab plane and 24.4 along a, with a harmonic mean of 17.7.", "The remaining notes are on the crystal's structure and ground state.", "Another structure of this formula, one from Alexandria in space group C2/m too but with its atoms arranged differently, lies 20 meV per atom below the crystal."]}, "run_times": {"this_property": ["r²SCAN single point with band energies, 5 runs (9 atoms, 243 k-points): from 14 s (bands at 319 k-points) to 33 s (bands at 757 k-points) on 16 vCPUs (Intel Xeon), summing to 1.8 min.", "BoltzTraP2, band interpolation and Boltzmann transport, 3 runs (9 atoms, 7 bands): from 3 s (121 irreducible k-points) to 4 s (757 irreducible k-points) on 4 vCPUs (Intel Xeon), summing to 10 s.", "Together these used 29 vCPU-minutes."]}}